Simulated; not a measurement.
{"formula": "Sc2Co2Zn15", "space_group": "R-3m", "property": "magnetic ground state among collinear orders", "method": {"name": "r²SCAN", "program": "dft", "known_error": "On metals of V to Ni other than oxides and halides in our tests, it told rightly whether a magnet has a net moment or is an antiferromagnet in 82 of 96, made strong magnets' net moments 14% too large on average, and gave moments to 13 of 22 that have no magnetic order. Its competing phases and elements may have used any of our builds. Put on one zero, their energies agreed within 0.13 meV per atom in nine of ten, but about one magnetic run in fifty ended in another state."}, "notes": ["The moments are spins alone, and a site's is that within a sphere whose radius is about 0.4 of its atom's shortest bond.", "r²SCAN puts the magnetic metals Cr, Fe and Co too low in energy beside many of their compounds, so one that has been made can seem unstable, most of all where that element is among its competing phases.", "Plain r²SCAN's moments in the antiferromagnetic metals that we tested were about right where the measured ones are large, but 1 to 2 μB too high where those are about 2 μB or less. Plain r²SCAN also gives moments, small or large, to many metals that have no magnetic order."], "caution": "Some of these results are doubtful; see the notes after them.", "structure": {"cell": {"a": 8.671, "c": 12.7}, "sites": [["Sc", "6c", 0, 0, 0.3255], ["Co", "6c", 0, 0, 0.0954], ["Zn", "9d", 0.5, 0, 0.5], ["Zn", "18f", 0.2894, 0, 0], ["Zn", "18h", 0.1688, 0.8312, 0.1847]], "relaxed_in": "r²SCAN", "starting_structure": "a guess, made by putting other elements into a known structure and scaling its cell"}, "values": {"magnetic_order": "antiferromagnetic", "kind_of_order_is_decided_in_this_method": true, "net_moment_μB_per_formula_unit": 0.0, "site_moments_μB": {"Sc": [0.06, -0.06], "Co": [1.65, -1.65]}, "list_of_orders": [{"order": "the ground state's order (spins opposed in none of the Co–Co pairs at 2.40 Å and 1/3 at 5.33 Å)", "energy_meV_per_magnetic_atom": -10.8}, {"order": "spins opposed in none of the Co–Co pairs at 2.40 Å and 2/3 at 5.33 Å", "energy_meV_per_magnetic_atom": -2.9}, {"order": "parallel spins", "energy_meV_per_magnetic_atom": 0}, {"order": "spins opposed in none of the Co–Co pairs at 2.40 Å and all at 5.33 Å", "energy_meV_per_magnetic_atom": 11.9}, {"order": "spins opposed in all of the Co–Co pairs at 2.40 Å and none at 5.33 Å", "energy_meV_per_magnetic_atom": 85}]}, "ground_state": {"method": "r²SCAN", "program": "dft", "energy_above_hull_meV_per_atom": 46}, "notes_on_the_results": {"notes": ["By their coarse meshes of k-points, the list's energies can be several meV off.", "Spins are parallel out to 2.42 Å, and opposed in 1/3 of the Co–Co pairs at 5.32 Å and in 1/3 at 6.56 Å. The spins form (101) layers 1.2 to 5.2 Å apart, two up and two down.", "This is the lowest state found from nine collinear starts. The list's distances and energies, per Co, are from rougher runs with fewer k-points, on the structure relaxed from parallel spins. With the two compared states relaxed and with the full k-points, this state lies 9.9 meV per Co below parallel spins. The list leaves out further states, from +113 up.", "In its magnetic order, a distortion shifts atoms by up to 0.01 Å, which is averaged out in the structure that is given."]}}